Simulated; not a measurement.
{"formula": "Ra2YCr3O8", "space_group": "P4/mmm", "property": "Bader charges", "method": {"name": "r²SCAN+U (U = 1 eV on Cr), with Bader's analysis of the density", "program": "our DFT code", "known_error": "In our tests on over 100 crystals, our DFT code's and VASP's mean charges of an element differed by 0.01 e in the median, and by about 0.3 e at most, in perchlorates, where our DFT code's match a calculation with all the electrons."}, "notes": ["Sites are numbered by element in the order of the structure's list, and are given only where an element's atoms differ by 0.05 e or more.", "A Bader charge is not an oxidation state: in a salt it's usually smaller, and in an alloy it also counts how the atoms share the space.", "Our own script averages the atoms' charges, and gives any maximum of the density on a bond between two like atoms of a non-metal or metalloid to those atoms.", "Electrons between the atoms, as in an electride, count as an atom's unless the density has a maximum there.", "The values leave out spin–orbit coupling.", "The remaining notes are on the crystal's structure and ground state.", "Nearly all the compounds of Ra from which the hull is built are copies of like elements' compounds, so a missing competing phase is likelier than usual.", "r²SCAN+U can choose the wrong magnetic order, or give one to a crystal that really has none."], "caution": "The crystal's structure or ground state is in some doubt; see the notes after the results.", "structure": {"cell": {"a": 3.959, "c": 11.635}, "sites": [["Ra", "2g", 0, 0, 0.3322], ["Y", "1a", 0, 0, 0], ["Cr", "1d", 0.5, 0.5, 0.5], ["Cr", "2h", 0.5, 0.5, 0.1574], ["O", "2e", 0, 0.5, 0.5], ["O", "2h", 0.5, 0.5, 0.3187], ["O", "4i", 0, 0.5, 0.12]], "relaxed_in": "r²SCAN+U (U = 1 eV on Cr)", "starting_structure": "a guess, made by putting other elements into another crystal's structure, with its cell estimated from like compounds, by learned potentials and a fit to DFT's volumes"}, "values": {"mean_charges_e": {"Ra": 1.59, "Y": 2.24, "Cr": 1.8, "O": -1.35}, "charges_of_unlike_sites_e": {"Cr1": 1.9, "Cr2": 1.74, "O1": -1.33, "O2": -1.31, "O3": -1.38}, "mean_basin_volumes_Å3": {"Ra": 22.8, "Y": 12.3, "Cr": 8.6, "O": 12.3}}, "ground_state": {"method": "r²SCAN+U", "program": "our DFT code", "energy_above_hull_meV_per_atom": 94, "magnetic_order": "ferrimagnetic"}, "notes_on_the_results": {"notes": ["The remaining notes are on the crystal's structure and ground state.", "The crystal comes out as a metal with its U, which suits insulators: a U favours moments, and an order of charges or orbitals that would open a gap can be missed."]}, "run_times": {"this_property": ["Our DFT code, r²SCAN+U single point with Bader charges (14 atoms, 600 k-points, spin-polarised): 49 s on 16 vCPUs (Intel Xeon)."]}}